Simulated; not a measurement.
{"series": "Guests put into the same voids of amorphous ZrB₂", "what_changes": "the guest", "about": "These values are gathered from the members' own records, and the series may have further members that aren't given here. A pair of members is compared in the methods that have both. The methods disagree on it if two put it in opposite orders, each by more than any stated margin, and it's otherwise too close to tell if one is within that margin. Signs are counted likewise. A percentage is null where the mean size is within the margin. Agreement between methods doesn't show that they're right.", "quantities": [{"quantity": "the mean solution energy of an extra atom that was put into a void, against its element, in eV", "methods_and_checks": ["Plane-wave PAW DFT, on paths that a learned potential proposed, in cells of 100 to 120 atoms that learned potentials quenched. The other methods are single points on them, and PBEsol's and RPBE's are scaled to their own volumes. This missed its check. It rests on three loose measurements of Cu's activation energy, with a mark of 25% on average. The last probably includes the energy of solution, and our mean top over the element is 58% under it. We found no value that we could use for amorphous Ta–N, Ta–Si–N, Ti–Si–N, W–N or a carbide. In 32 scored cases in metallic glasses the same barrier was on average 53% off, and too low in all. So these single hops' barriers and rates shouldn't be taken for those of long-range diffusion. No solution energy was checked. Sites differ, so in nitrides and carbides a case's mean solution energy has a standard error of about 0.24 eV (34% of its typical size), and its mean barrier one of 0.23 eV (18%). In other hosts those are 0.16 eV (26%) and 0.18 eV (16%)."], "members": [{"member": "Li", "PBEsol": 0.2, "RPBE": 0.33}, {"member": "Be", "r²SCAN": -0.27, "PBEsol": -0.47, "RPBE": -0.32}, {"member": "B", "r²SCAN": -0.28, "PBEsol": -0.54}, {"member": "Na", "note": "In 2 of 6 places it took a host atom's site.", "PBEsol": 2.25, "RPBE": 2.27}, {"member": "Mg", "note": "In 2 of 6 places it took a host atom's site.", "PBEsol": 1.08}, {"member": "Si", "note": "Its record has doubts on 2 of 6 places.", "r²SCAN": 0.37, "PBEsol": -0.01}, {"member": "P", "note": "Its record has doubts on 1 of 6 places.", "r²SCAN": 0.03, "PBEsol": -0.3, "RPBE": 0.08}, {"member": "K", "r²SCAN": 4.07, "PBEsol": 3.98, "RPBE": 4.43}, {"member": "Ti", "note": "In 2 of 6 places it took a host atom's site. Its record has doubts on 2 of 6 places.", "r²SCAN": -0.36, "PBEsol": -0.48, "RPBE": -0.33}, {"member": "V", "note": "In 1 of 6 places it took a host atom's site.", "r²SCAN": -0.08, "PBEsol": -0.17, "RPBE": -0.06}, {"member": "Cr"}, {"member": "Mn"}, {"member": "Fe"}, {"member": "Co"}, {"member": "Ni"}, {"member": "Cu", "r²SCAN": 0.12, "PBEsol": -0.08, "RPBE": 0.17}, {"member": "Zn", "r²SCAN": 0.62, "PBEsol": 0.42, "RPBE": 0.71}, {"member": "Ga", "r²SCAN": 0.69, "PBEsol": 0.44, "RPBE": 0.77}, {"member": "Ge", "note": "In 1 of 6 places it took a host atom's site.", "r²SCAN": 0.99, "PBEsol": 0.64, "RPBE": 0.97}, {"member": "Y", "note": "In 2 of 6 places it took a host atom's site. Its record has doubts on 1 of 6 places.", "PBEsol": 1.28, "RPBE": 1.45}, {"member": "Zr", "note": "In 2 of 6 places it took a host atom's site. Its record has doubts on 1 of 6 places.", "r²SCAN": -0.05, "PBEsol": -0.14, "RPBE": -0.01}, {"member": "Nb", "note": "In 2 of 6 places it took a host atom's site.", "PBEsol": 0.11, "RPBE": 0.11}, {"member": "Mo", "note": "In 3 of 6 places it took a host atom's site. Its record has doubts on 1 of 6 places.", "PBEsol": 0.15, "RPBE": 0.27}, {"member": "Ru", "note": "In 1 of 6 places it took a host atom's site. Its record has doubts on 1 of 6 places.", "PBEsol": -0.43, "RPBE": -0.32}, {"member": "Rh", "note": "In 2 of 6 places it took a host atom's site. Its record has doubts on 1 of 6 places.", "r²SCAN": -0.86, "PBEsol": -0.92, "RPBE": -0.81}, {"member": "Pd", "r²SCAN": -0.38, "PBEsol": -0.6, "RPBE": -0.36}, {"member": "Ag", "note": "In 2 of 6 places it took a host atom's site.", "r²SCAN": 1.27, "PBEsol": 1.03, "RPBE": 1.27}, {"member": "In", "note": "In 2 of 6 places it took a host atom's site. Its record has doubts on 1 of 6 places.", "r²SCAN": 1.91, "PBEsol": 1.78, "RPBE": 2.1}, {"member": "Sn", "note": "In 4 of 6 places it took a host atom's site. Its record has doubts on 1 of 6 places.", "r²SCAN": 1.5, "PBEsol": 1.32, "RPBE": 1.54}, {"member": "Sb", "note": "In 1 of 6 places it took a host atom's site. Its record has doubts on 1 of 6 places.", "r²SCAN": 1.95, "PBEsol": 1.62, "RPBE": 1.92}, {"member": "La", "note": "Its record has doubts on 1 of 6 places.", "r²SCAN": 2.06, "PBEsol": 1.84, "RPBE": 2.08}, {"member": "Hf", "note": "In 3 of 6 places it took a host atom's site. Its record has doubts on 1 of 6 places.", "PBEsol": -0.03, "RPBE": 0.1}, {"member": "Ta", "note": "In 3 of 6 places it took a host atom's site. Its record has doubts on 1 of 6 places.", "PBEsol": 0.07, "RPBE": 0.14}, {"member": "Re", "note": "In 2 of 6 places it took a host atom's site.", "PBEsol": 0.04, "RPBE": 0.04}, {"member": "Ir", "note": "In 2 of 6 places it took a host atom's site. Its record has doubts on 2 of 6 places.", "r²SCAN": -0.83, "PBEsol": -0.77, "RPBE": -0.73}, {"member": "Pt", "note": "In 2 of 6 places it took a host atom's site.", "r²SCAN": -0.88, "PBEsol": -0.93}, {"member": "Au", "note": "In 2 of 6 places it took a host atom's site. Its record has doubts on 2 of 6 places.", "PBEsol": 0.66, "RPBE": 0.83}, {"member": "Bi", "note": "In 3 of 6 places it took a host atom's site. Its record has doubts on 1 of 6 places.", "PBEsol": 2.8, "RPBE": 3.06}]}, {"quantity": "the mean barrier of the lowest single hop that was found from where it came to rest, in eV", "methods_and_checks": ["Plane-wave PAW DFT, on paths that a learned potential proposed, in cells of 100 to 120 atoms that learned potentials quenched. The other methods are single points on them, and PBEsol's and RPBE's are scaled to their own volumes. This missed its check. It rests on three loose measurements of Cu's activation energy, with a mark of 25% on average. The last probably includes the energy of solution, and our mean top over the element is 58% under it. We found no value that we could use for amorphous Ta–N, Ta–Si–N, Ti–Si–N, W–N or a carbide. In 32 scored cases in metallic glasses the same barrier was on average 53% off, and too low in all. So these single hops' barriers and rates shouldn't be taken for those of long-range diffusion. No solution energy was checked. Sites differ, so in nitrides and carbides a case's mean solution energy has a standard error of about 0.24 eV (34% of its typical size), and its mean barrier one of 0.23 eV (18%). In other hosts those are 0.16 eV (26%) and 0.18 eV (16%)."], "members": [{"member": "Li", "r²SCAN": 1.78, "PBEsol": 1.88, "RPBE": 1.73}, {"member": "Be", "r²SCAN": 1.5, "PBEsol": 1.65, "RPBE": 1.45}, {"member": "B", "r²SCAN": 1.16, "PBEsol": 1.28, "RPBE": 1.12}, {"member": "Na", "note": "In 2 of 6 places it took a host atom's site.", "r²SCAN": 2.73, "PBEsol": 2.81, "RPBE": 2.62}, {"member": "Mg", "note": "In 2 of 6 places it took a host atom's site.", "r²SCAN": 2.1, "PBEsol": 2.23, "RPBE": 2.03}, {"member": "Si", "note": "Its record has doubts on 2 of 6 places.", "r²SCAN": 1.4, "PBEsol": 1.51, "RPBE": 1.36}, {"member": "P", "note": "Its record has doubts on 1 of 6 places.", "r²SCAN": 1.24, "PBEsol": 1.24, "RPBE": 1.2}, {"member": "K", "r²SCAN": 2.73, "PBEsol": 2.92, "RPBE": 2.63}, {"member": "Ti", "note": "In 2 of 6 places it took a host atom's site. Its record has doubts on 2 of 6 places.", "PBEsol": 2.97, "RPBE": 2.71}, {"member": "V", "note": "In 1 of 6 places it took a host atom's site.", "r²SCAN": 2.38, "PBEsol": 2.64, "RPBE": 2.36}, {"member": "Cr"}, {"member": "Mn"}, {"member": "Fe"}, {"member": "Co"}, {"member": "Ni"}, {"member": "Cu", "r²SCAN": 1.86, "PBEsol": 2.03, "RPBE": 1.79}, {"member": "Zn", "r²SCAN": 1.78, "PBEsol": 1.86, "RPBE": 1.69}, {"member": "Ga", "r²SCAN": 1.68, "PBEsol": 1.84, "RPBE": 1.63}, {"member": "Ge", "note": "In 1 of 6 places it took a host atom's site.", "r²SCAN": 1.75, "PBEsol": 1.93, "RPBE": 1.74}, {"member": "Y", "note": "In 2 of 6 places it took a host atom's site. Its record has doubts on 1 of 6 places.", "r²SCAN": 2.51, "PBEsol": 2.64, "RPBE": 2.42}, {"member": "Zr", "note": "In 2 of 6 places it took a host atom's site. Its record has doubts on 1 of 6 places.", "r²SCAN": 3.0, "PBEsol": 3.01, "RPBE": 2.86}, {"member": "Nb", "note": "In 2 of 6 places it took a host atom's site.", "PBEsol": 2.39, "RPBE": 2.23}, {"member": "Mo", "note": "In 3 of 6 places it took a host atom's site. Its record has doubts on 1 of 6 places.", "r²SCAN": 2.59, "PBEsol": 2.76, "RPBE": 2.51}, {"member": "Ru", "note": "In 1 of 6 places it took a host atom's site. Its record has doubts on 1 of 6 places.", "r²SCAN": 1.87, "PBEsol": 2.0, "RPBE": 1.81}, {"member": "Rh", "note": "In 2 of 6 places it took a host atom's site. Its record has doubts on 1 of 6 places.", "r²SCAN": 1.98, "PBEsol": 2.06, "RPBE": 1.89}, {"member": "Pd", "r²SCAN": 1.94, "PBEsol": 2.15, "RPBE": 1.89}, {"member": "Ag", "note": "In 2 of 6 places it took a host atom's site."}, {"member": "In", "note": "In 2 of 6 places it took a host atom's site. Its record has doubts on 1 of 6 places.", "r²SCAN": 2.91, "RPBE": 2.78}, {"member": "Sn", "note": "In 4 of 6 places it took a host atom's site. Its record has doubts on 1 of 6 places.", "r²SCAN": 3.44, "PBEsol": 3.51, "RPBE": 3.3}, {"member": "Sb", "note": "In 1 of 6 places it took a host atom's site. Its record has doubts on 1 of 6 places.", "r²SCAN": 2.83, "PBEsol": 2.94, "RPBE": 2.75}, {"member": "La", "note": "Its record has doubts on 1 of 6 places.", "r²SCAN": 2.24, "PBEsol": 2.37, "RPBE": 2.17}, {"member": "Hf", "note": "In 3 of 6 places it took a host atom's site. Its record has doubts on 1 of 6 places.", "PBEsol": 3.81, "RPBE": 3.56}, {"member": "Ta", "note": "In 3 of 6 places it took a host atom's site. Its record has doubts on 1 of 6 places.", "r²SCAN": 3.0, "PBEsol": 3.11, "RPBE": 2.9}, {"member": "Re", "note": "In 2 of 6 places it took a host atom's site.", "PBEsol": 2.76, "RPBE": 2.66}, {"member": "Ir", "note": "In 2 of 6 places it took a host atom's site. Its record has doubts on 2 of 6 places.", "r²SCAN": 2.2, "PBEsol": 2.25, "RPBE": 2.08}, {"member": "Pt", "note": "In 2 of 6 places it took a host atom's site.", "r²SCAN": 2.19, "PBEsol": 2.33, "RPBE": 2.13}, {"member": "Au", "note": "In 2 of 6 places it took a host atom's site. Its record has doubts on 2 of 6 places.", "r²SCAN": 2.09, "PBEsol": 2.1, "RPBE": 1.97}, {"member": "Bi", "note": "In 3 of 6 places it took a host atom's site. Its record has doubts on 1 of 6 places.", "r²SCAN": 3.31, "PBEsol": 3.43, "RPBE": 3.2}]}, {"quantity": "the mean energy at that hop's top, against the guest's element, in eV", "methods_and_checks": ["Plane-wave PAW DFT, on paths that a learned potential proposed, in cells of 100 to 120 atoms that learned potentials quenched. The other methods are single points on them, and PBEsol's and RPBE's are scaled to their own volumes. This missed its check. It rests on three loose measurements of Cu's activation energy, with a mark of 25% on average. The last probably includes the energy of solution, and our mean top over the element is 58% under it. We found no value that we could use for amorphous Ta–N, Ta–Si–N, Ti–Si–N, W–N or a carbide. In 32 scored cases in metallic glasses the same barrier was on average 53% off, and too low in all. So these single hops' barriers and rates shouldn't be taken for those of long-range diffusion. No solution energy was checked. Sites differ, so in nitrides and carbides a case's mean solution energy has a standard error of about 0.24 eV (34% of its typical size), and its mean barrier one of 0.23 eV (18%). In other hosts those are 0.16 eV (26%) and 0.18 eV (16%)."]}]}